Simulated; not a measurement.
{"formula": "Ba2InSbO6", "space_group": "Fm-3m", "property": "point defect", "of": {"defect": "Si on Sb's site"}, "method": {"name": "r²SCAN supercell at one k-point, searched from several starting structures in PBEsol, corrected for its size, and set against HSE06's band edges", "program": "VASP 6.6.1, with our DFT code for the band edges and the permittivity, and pydefect 0.10.1 for the correction", "known_error": "Twenty-four acceptors' levels were 0.26 eV from measured ones on average, and mostly too deep, and localised holes were up to 0.8 eV too deep; formation energies were 0.5 eV off for Schottky and Frenkel pairs, nearly all in halides, and a like calculation of neutral oxygen vacancies was 0.8 eV off."}, "notes": ["O₂ is taken as no richer than at 1000 K and 1 bar, and all else is at 0 K.", "Each charge's spin was chosen at a k-point that splits degenerate levels, and in PBEsol unless another came close there, so a higher one may be the true one. Only the nearest neighbours are listed, so longer bonds may be left out. HSE06 often makes so wide a gap too narrow, by a few tenths of an eV or, in the widest, by over 2 eV, so levels may lie further from one edge or both than is given, and one just inside the true gap may be missed. The edges' error also passes into the formation energies of charged states, and of those with a shallow or localised carrier.", "The remaining notes are on the crystal's structure and ground state.", "The gap of an oxide of Zn, Cd, In or tetravalent Sn in r²SCAN is often half the real one."], "caution": "Some of these results are doubtful; see the notes after them.", "structure": {"cell": {"a": 8.291}, "sites": [["Ba", "8c", 0.25, 0.25, 0.25], ["In", "4a", 0, 0, 0], ["Sb", "4b", 0.5, 0.5, 0.5], ["O", "24e", 0.26, 0, 0]], "relaxed_in": "r²SCAN", "starting_structure": "a calculated one from the Materials Cloud three-dimensional crystals database, as copied in the data set Massive Atomic Diversity"}, "values": {"host_band_gap_eV": 2.62, "stable_charges": [0, -1], "further_charges_may_be_stable": true, "transition_levels": [{"charges": "0/-1", "above_valence_band_eV": 1.35, "below_conduction_band_eV": 1.27, "kind": "hole localised at the defect"}], "formation_energy_with_fermi_level_at_valence_band_top_eV": {"0": 3.42, "-1": 4.77}, "formation_energy_with_fermi_level_in_mid_gap_eV": 3.42, "growth_for_these_energies": {"favours_the_defect": "most", "chemical_potentials_from_elements_at_0_K_eV": {"Si": -7.38, "Sb": -3.45}, "in_equilibrium_with": ["O₂ gas at 1000 K and 1 bar", "solid In₂O₃ from the Materials Project", "solid Ba₂SiO₄ from the Materials Project"]}, "unpaired_electrons": {"0": 1, "-1": 0}, "capture_of_a_carrier": {"charge_before": 0, "captures": "electron", "zero_phonon_line_eV": 1.27, "relaxation_energy_eV": 1.03, "mean_phonon_energy_meV": 57, "huang_rhys_factor": 18.1, "classical_barrier_to_nonradiative_capture_eV": 0.01, "emission_peak_if_radiative_eV": null, "emission_width_at_300_K_eV": null}}, "ground_state": {"method": "r²SCAN", "program": "our DFT code", "energy_above_hull_meV_per_atom": 0, "magnetic_order": "none"}, "notes_on_the_results": {"notes": ["Charges from +3 to −1 were calculated, in a supercell of 60 atoms whose images lie 10.2 Å apart. There, at one mean-value k-point, away from Γ, VASP relaxed 17 defect structures with PBEsol, and then, with r²SCAN, the best at each charge that the defect held. A relaxation stops, often at its first step in the second functional, once it is predicted to gain under 4 meV more in the first or 8 meV in the second, and that gain is counted. One that runs out of steps may have up to 50 meV left. The size correction (after Kumagai and Oba) uses a static permittivity of 18.2.", "Aligned by the mean electrostatic potential, HSE06's valence-band top lies 0.83 eV below r²SCAN's, and its conduction-band bottom 0.21 eV above r²SCAN's, whose gap is 1.57 eV with the supercell's settings. These values leave out spin–orbit coupling, which hardly changes the ground state's gap. Unless it is said below, a deep level stays put while those edges move, so its depth changes by that edge's shift.", "At the level (0/−1) the hole is localised on a pair of O that were 2.65 Å apart. Its energy is taken from the orbital that it empties, in the distorted cell with that orbital filled, since r²SCAN would spread it out, and moves with the valence-band top from r²SCAN to HSE06.", "At a charge of −1, it has 6 O at 1.87 Å, where Sb had 6 O at 1.99 Å. At a charge of +1, with two unpaired electrons and 88% of the atoms' spin on six O, it has 6 O at 1.82 Å, where Sb had 6 O at 1.99 Å. At a charge of +2, with one unpaired electron and 63% of the atoms' spin on two O, it has 6 O at 1.80 Å, where Sb had 6 O at 1.99 Å. At a charge of 0 the defect has the localised hole. It is shared by two O, which close from 2.65 to 2.38 Å and hold 42% of its orbital each.", "At a charge of 0 the defect can capture an electron from the conduction-band bottom, which frees 1.27 eV. The atoms then move, by 2.4 amu^½ Å in mass-weighted distance, and give 1.03 eV to phonons, so the emission peaks at 0.24 eV. Of that relaxation, 0.38 eV is the correction for the cell's size, mostly for the ions' polarisation beyond it. The motion and its forces are only those within the cell. By the forces that set off that motion, the phonons' mean energy is 57 meV, and so the Huang–Rhys factor is 18. That makes the band 0.57 eV wide at half its height in the cold, and 0.64 eV at 300 K. The two states' parabolas cross 0.01 eV up, which is the classical barrier to capture without light. Any error in HSE06's gap passes into these energies. Stiff modes rule the phonons' mean energy, so the Huang–Rhys factor is a lower bound. By these energies so much of what the capture frees goes to phonons that it would hardly give light, so its peak and width are only for information. In our tests in GaN, this method's emission peaks were 0.15 to 0.9 eV too low.", "At a charge of +2 the last hole lies on the host, is repelled by the defect, and is bound by less than the valence-band top moves from r²SCAN to HSE06, so that charge isn't counted. At a charge of +1, but for the move of the valence-band top to HSE06's, holes are bound hardly more deeply than in the perfect crystal, if at all, and may lie on the host. So that charge isn't counted. By this method a hole also traps itself in the perfect crystal, by 0.28 eV, so no more than the rest of its depth binds it to the defect. Whether a charge more positive than 0 is stable isn't known, since that turns on an energy that this method can't give.", "These numbers aren't settled, and are only for information. With the Fermi level at the valence-band top, the formation energy came out at 3.25 eV at a charge of +3, 1.86 eV at +2 and 2.38 eV at +1. Counted from the valence-band top, the runs put the level (+2/+1) at 0.52 eV and the level (+1/0) at 1.04 eV."]}, "run_times": {"this_property": ["Our DFT code, HSE06 single point (10 atoms, 4×4×4 k-mesh): 19 s on 16 vCPUs (AMD EPYC).", "Our DFT code, r²SCAN single point with band energies (10 atoms, 5×5×5 k-mesh, bands at 4 k-points): 6 s on 4 vCPUs (AMD EPYC).", "Our DFT code, r²SCAN DFPT Γ-point phonons, permittivity and Born charges with their ground state (10 atoms, 5×5×5 k-mesh, further k-points of its own for the field's response): 25 s on 16 vCPUs (AMD EPYC).", "pydefect, finite-size charge corrections, 26 runs: 2 s each on 4 vCPUs (AMD EPYC), summing to 52 s.", "Its runs, timed or not, include those on the perfect crystal, and any on an element, but not those behind its hull of competing phases."]}}